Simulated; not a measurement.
{"formula": "AgGa2VO6", "space_group": "C2/c", "property": "refractive index and optical absorption", "method": {"name": "r²SCAN by independent particles, moved to HSE06's gap, without excitons, local fields, phonons or spin–orbit coupling", "program": "dft", "known_error": "In our tests on 54 crystals with direct gaps over 1.2 eV, it missed the refractive index measured below the gap by 3% on average, while Abbe numbers were about a quarter too high, and absorption near the edge was often only half the measured."}, "notes": ["The onsets share the error of HSE06's gap. In our tests on 25 oxides of early transition metals to which it gave 2 to 4 eV, HSE06 missed the measured gap, mostly an edge of absorption, by 0.4 eV on average, and was usually too wide.", "Coordinates of k are in the reciprocal axes of the conventional cell.", "The remaining notes are on the crystal's structure and ground state.", "r²SCAN puts Cu's and Ag's filled d levels too high, so such a compound's gap is typically 0.8 to 1.5 eV too narrow, and can close."], "values": {"refractive_index_at_long_wavelengths": 1.95, "electronic_permittivity": 3.81, "refractive_index_at_589_nm": 2.01, "refractive_index_at_589_nm_by_polarisation": {"nearly perpendicular to the bc plane": 1.96, "at 3° from c": 2.03, "along b": 2.03}, "birefringence_at_long_wavelengths": 0.059, "birefringence_at_589_nm": 0.07, "abbe_number": 22, "onset_of_direct_absorption_at_1_per_μm_eV": 3.76, "onset_above_band_gap_eV": 0.01, "onset_of_direct_absorption_at_10_per_μm_eV": 3.93, "direct_absorption_at_589_nm_per_μm": 0, "efficiency_of_an_ideal_solar_cell_0.5_μm_thick_by_direct_absorption_percent": 0.4}, "structure": {"cell": {"a": 9.098, "b": 11.604, "c": 5.707, "beta": 115.38}, "sites": [["Ag", "4e", 0, 0.0909, 0.25], ["Ga", "8f", 0.1312, 0.4245, 0.1664], ["V", "4e", 0, 0.8058, 0.25], ["O", "8f", 0.0954, 0.2755, 0.018], ["O", "8f", 0.1213, 0.4427, 0.4814], ["O", "8f", 0.1342, 0.1032, 0.6952]], "relaxed_in": "r²SCAN", "starting_structure": "a calculated one from the Alexandria database"}, "ground_state": {"method": "r²SCAN", "program": "dft", "energy_above_hull_meV_per_atom": 74, "magnetic_order": "none"}, "notes_on_the_results": {"notes": ["Every transition is moved up by 1.26 eV, which makes the least direct gap 3.74 eV, as in HSE06. That is also its band gap.", "The transition across r²SCAN's least direct gap, at the zone-boundary point k = (0, 1, 0), is weak: its Kane energy 2|p|²/m is 0.19 eV, as a mean over polarisations. The first transition at that point whose mean Kane energy is 1 eV or more lies 2.48 eV higher.", "Some polarisation reaches 1 per μm at 3.74 eV, and at 3.87 eV all of them do, a spread of 0.13 eV. The first polarisation lies along b and the last at 8° from a, 90° apart.", "Up to 11 eV, the mean ε₂, smoothed by 0.1 eV, has 5 peaks, of which the lowest in energy and the most prominent are 2.0 at 4.1 eV, 2.9 at 5.9 eV, 4.1 at 6.7 eV and 3.9 at 9.5 eV."]}, "run_times": {"this_property": ["HSE06 single point with band energies (20 atoms, 36 k-points, bands at 6 k-points): 41 s on 16 vCPUs (AMD EPYC).", "r²SCAN single point with independent-particle optics, 2 runs (20 atoms, 60 k-points): 26 s (1 k-point for the optics, 39 empty bands) and 7.2 min (70 empty bands, k·p interpolation between the k-points) on 4 vCPUs (AMD EPYC).", "Together these used 41 vCPU-minutes."]}}